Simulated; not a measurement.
{"formula": "K2NaGdF6", "space_group": "Fm-3m", "property": "band gap", "method": {"name": "HSE06, without phonons or spin–orbit coupling", "program": "dft", "known_error": "In our tests on 19 halides to which it gave over 6 eV, HSE06 was 2 eV narrower than the measured gap on average."}, "notes": ["HSE06 with spin–orbit coupling isn't set up here for magnets.", "The remaining notes are on the crystal's structure and ground state.", "r²SCAN can choose the wrong magnetic order, or give one to a crystal that really has none."], "caution": "The crystal's structure or ground state is in some doubt; see the notes after the results.", "values": {"band_gap_eV": 8.05, "gap_type": "direct", "valence_top_at": "Γ", "conduction_bottom_at": "Γ", "least_direct_gap_eV": 8.05, "band_gap_with_spin_orbit_eV": null}, "structure": {"cell": {"a": 8.814}, "sites": [["K", "8c", 0.25, 0.25, 0.25], ["Na", "4a", 0, 0, 0], ["Gd", "4b", 0.5, 0.5, 0.5], ["F", "24e", 0.2511, 0, 0]], "relaxed_in": "r²SCAN", "starting_structure": "a calculated one from the Alexandria database"}, "ground_state": {"method": "r²SCAN", "program": "dft", "energy_above_hull_meV_per_atom": 71, "band_gap_eV": 6.16, "magnetic_order": "ferromagnetic", "kind_of_order_is_decided_in_this_method": false}, "notes_on_the_results": {"notes": ["Both edges belong to the majority spin.", "The remaining notes are on the crystal's structure and ground state.", "The magnetic order is undecided, since the lowest states are too close to rank with confidence.", "The gap depends on the order: in r²SCAN and on the same k-points, another state, with opposed spins and no net moment, has a gap that is 0.07 eV wider."]}, "run_times": {"this_property": ["HSE06 single point with band energies (10 atoms, 3×3×3 k-mesh, bands at 3 k-points, spin-polarised): 17 s on 16 vCPUs (Intel Xeon)."]}}